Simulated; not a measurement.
{"formula": "C10H8ClCuN2S", "space_group": "P-1", "property": "effective masses", "method": {"name": "r²SCAN+rVV10 without spin–orbit coupling or phonons, as the bare bands' conductivity masses, averaged over each edge's carriers at 300 K", "program": "The DFT code and BoltzTraP2 26.3.1"}, "notes": ["A carrier's mass is the harmonic mean over directions.", "The distance to the next band is the least at one k-point, among the states within 0.1 eV of the edge.", "A density-of-states mass gives the effective density of states at 300 K, and can lie under the conductivity mass where a band isn't parabolic.", "Values are capped at 50 mₑ. A heavier mass is only rough, and the interpolation's noise can make it far too light.", "Coordinates of k are in the reciprocal axes of the conventional cell.", "The remaining notes are on the crystal's structure and ground state.", "r²SCAN binds monovalent Cu in halides too weakly against divalent Cu and the metal, by 0.3 to 0.5 eV for each Cu atom in our tests against measurement. So it makes the real CuCl, CuBr and CuI unstable, and halides with less Cu too stable.", "r²SCAN+rVV10 puts Cu's and Ag's filled d levels too high, so such a compound's gap is typically 0.6 to 1.1 eV too narrow, and can close."], "caution": "Some of these results are doubtful; see the notes after them.", "structure": {"cell": {"a": 7.583, "b": 8.58, "c": 9.324, "alpha": 70.62, "beta": 69.68, "gamma": 63.66}, "sites": [["N", "2i", 0.0454, 0.2314, 0.1683], ["N", "2i", 0.2124, 0.7221, 0.6021], ["H", "2i", 0.0952, 0.4651, 0.6188], ["H", "2i", 0.1803, 0.6166, 0.1715], ["H", "2i", 0.2748, 0.1931, 0.9696], ["H", "2i", 0.3607, 0.8841, 0.2203], ["H", "2i", 0.38, 0.43, 0.9667], ["H", "2i", 0.3534, 0.6642, 0.7781], ["H", "2i", 0.357, 0.1385, 0.6903], ["H", "2i", 0.3588, 0.2486, 0.4027], ["Cu", "2i", 0.0086, 0.9793, 0.8335], ["C", "2i", 0.0094, 0.5363, 0.7128], ["C", "2i", 0.0512, 0.6749, 0.7191], ["C", "2i", 0.1458, 0.5067, 0.1715], ["C", "2i", 0.1996, 0.7913, 0.4474], ["C", "2i", 0.197, 0.2734, 0.0576], ["C", "2i", 0.2524, 0.4071, 0.0564], ["C", "2i", 0.3658, 0.8339, 0.3424], ["C", "2i", 0.3663, 0.7111, 0.6536], ["C", "2i", 0.4774, 0.2409, 0.4469], ["C", "2i", 0.4776, 0.1796, 0.6066], ["S", "2i", 0.0117, 0.1703, 0.6058], ["Cl", "2i", 0.2673, 0.9031, 0.9519]], "relaxed_in": "r²SCAN+rVV10", "starting_structure": "a measured one from the Crystallography Open Database"}, "values": {"electron_mass_mₑ": 8.3, "electron_masses_by_direction_mₑ": {"at 5° from a": 4.1, "at 8° from [01−1]": 10, "at 12° from [1−1−1]": "over 50"}, "electron_density_of_states_mass_mₑ": 7.8, "effective_density_of_conduction_states_at_300_K_per_cm3": 5.5e+20, "conduction_bottom_at": "Γ", "distance_to_the_next_conduction_band_eV": 0.06, "hole_mass_mₑ": 13, "hole_masses_by_direction_mₑ": {"at 11° from c": 6.4, "at 7° from [11−1]": 20, "at 10° from [1−10]": 40}, "hole_density_of_states_mass_mₑ": 10, "effective_density_of_valence_states_at_300_K_per_cm3": 8.4e+20, "valence_top_at": "zone-boundary point k = (0.5, 0, 0)", "distance_to_the_next_valence_band_eV": 0.0}, "ground_state": {"method": "r²SCAN+rVV10", "program": "dft", "energy_above_hull_meV_per_atom": 254, "magnetic_order": "none"}, "notes_on_the_results": {"notes": ["Electrons, whose edge lies at Γ: 4.10 mₑ at 5° from a, 10.2 at 8° from [01−1] and 56 at 12° from [1−1−1], with a harmonic mean of 8.33. Their density-of-states mass, with all bands and valleys, is 7.83 mₑ. At the edge's own wavevector, the next band lies 0.17 eV higher. Among the states within 0.1 eV of the edge, that vertical distance falls to about 0.06 eV.", "With spin–orbit coupling the conduction bottom is at a point near k = (0, 0.17, 0.17), so the electrons' masses may differ from these.", "The gap of these bands, 1.34 eV, is well under HSE06's with spin–orbit coupling, 2.36, so their edges may be other states than the real ones, or have other shapes.", "The remaining notes are on the crystal's structure and ground state.", "Its volume ends 6% smaller than in the measured structure from which it began. The calculation leaves out thermal and zero-point expansion."], "on_the_method": {"known_error": "We have no test on bands as narrow as its electrons' and holes', whose masses depend strongly on the functional, and whose real carriers often hop as small polarons."}}, "run_times": {"this_property": ["r²SCAN+rVV10 single point with band energies, 5 runs (46 atoms, 3×3×3 k-mesh): from 9 s (bands at 2 k-points) to 42 s (bands at 320 k-points) on 16 vCPUs (AMD EPYC), summing to 2.2 min.", "BoltzTraP2, band interpolation and Boltzmann transport (46 atoms, 8 bands, 327 irreducible k-points): 5 s on 4 vCPUs (AMD EPYC).", "Together these used 36 vCPU-minutes."]}}